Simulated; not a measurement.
{"formula": "Cs3Er2I9", "space_group": "P6_3/mmc", "property": "Bader charges", "method": {"name": "r²SCAN+rVV10, with Bader's analysis of the density", "program": "our DFT code", "known_error": "In our tests on ten compounds of lanthanides with 4f in the core, our DFT code's charge on the lanthanide was 0.03 to 0.08 e higher than VASP's, and no other element's differed by more."}, "notes": ["A Bader charge is not an oxidation state: in a salt it's usually smaller, and in an alloy it also counts how the atoms share the space.", "Our own script averages the atoms' charges, and gives any maximum of the density on a bond between two like atoms of a non-metal or metalloid to those atoms.", "The values leave out spin–orbit coupling.", "The remaining notes are on the crystal's structure and ground state.", "Er is calculated as trivalent, with its 4f electrons held in the core, so their moment and levels are left out. Its PAW file is pslibrary's, regenerated with an added f projector that was set by agreement with VASP.", "The gap in r²SCAN+rVV10 is usually too narrow, but the 4f levels that are left out, above all Pr's and Tb's, can really lie inside a wide gap, and make the real one narrower still.", "With spin–orbit coupling a gap in r²SCAN+rVV10 is usually too narrow, so it needn't be nearer the real one than the gap without.", "The ground state's values with spin–orbit coupling are our DFT code's without it, plus the changes that VASP finds in r²SCAN, since our DFT code can't add it with our PAW files that hold 4f electrons in the core."], "caution": "The crystal's structure or ground state is in some doubt; see the notes after the results.", "structure": {"cell": {"a": 8.324, "c": 20.943}, "sites": [["Cs", "2b", 0, 0, 0.25], ["Cs", "4f", "1/3", "2/3", 0.0716], ["Er", "4f", "1/3", "2/3", 0.6553], ["I", "6h", 0.5015, 0.003, 0.25], ["I", "12k", 0.1623, 0.3246, 0.5837]], "relaxed_in": "r²SCAN+rVV10", "starting_structure": "a measured one from the Crystallography Open Database"}, "values": {"mean_charges_e": {"Cs": 0.85, "Er": 1.87, "I": -0.7}, "mean_basin_volumes_Å3": {"Cs": 42.6, "Er": 16.1, "I": 51.9}}, "ground_state": {"method": "r²SCAN+rVV10", "program": "our DFT code", "energy_above_hull_meV_per_atom": 0, "magnetic_order_without_4f_moments": "none"}, "notes_on_the_results": {"notes": ["The remaining notes are on the crystal's structure and ground state.", "The ground state's band edges weren't searched for again with spin–orbit coupling, so its gap with that may be too wide."]}, "run_times": {"this_property": ["Our DFT code, r²SCAN+rVV10 single point with Bader charges (28 atoms, 50 k-points): 47 s on 16 vCPUs (AMD EPYC)."]}}